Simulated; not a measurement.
{"title": "Infrared bands before and after a step. First ligand exchange, on hydroxylated hexagonal La₂O₃(0001), with 10.0 OH per nm²: SiMe₃(NMe₂) binds at O–H and loses NMe₂ as HNMe₂", "sort": "first ligand exchange", "process": "Steps of this sort occur in an inhibitor's adsorption for area-selective deposition. These molecules and this surface are one of many combinations that were calculated for comparison, and need not be a working process.", "equation": "O–H* + SiMe₃(NMe₂) → O–SiMe₃* + HNMe₂", "notation": "A star marks what is bound to the surface. Me is methyl and NMe₂ is dimethylamido.", "surface": "hydroxylated hexagonal La₂O₃(0001), with 10.0 OH per nm²", "molecules": ["SiMe₃(NMe₂), (dimethylamino)trimethylsilane (DMATMS)", "HNMe₂, dimethylamine"], "series": [{"series": "on several surfaces: SiMe₃(NMe₂) binds at X–H and loses NMe₂ as HNMe₂", "what_changes": "the surface", "here": "hydroxylated hexagonal La₂O₃(0001), with 10.0 OH per nm²"}], "method": {"structures": "The slab was cut from the bulk crystal, with 2 layers of five planes, of which the lowest is held. Water was split on it, at places that were sought with the learned potential PET-MAD and ranked in r²SCAN+rVV10. Its top layer is an oxyhydroxide, with one OH in twelve buried. Its back is bare and relaxed. The cell has r²SCAN+rVV10's own lattice constants. The ending has many forms. This is the lowest that a search found in this cell, and an adsorbate may bring about a lower one. A learned potential (or in a few steps a rule) proposed the step's product, and r²SCAN+rVV10 in our DFT code relaxed it and the surface before the step. Lower forms may exist. The periodic cell is 11.79 by 11.79 Å at 120°, with about 10 Å of vacuum along z. For this record each method relaxed all but the 45 held atoms again, in that same cell, by our quasi-Newton optimiser on VASP's forces, to 0.015 eV/Å unless a doubt says otherwise.", "dft": "Plane-wave PAW DFT in VASP 6.6.1, with a cutoff of 520 eV, the Γ point alone, Gaussian smearing of 0.01 eV, a dipole correction, and no spin unless a note says so. A value is r²SCAN+rVV10's unless it names another method.", "vibrations": "Each method's force constants are from central differences of its forces, at ±0.03 Å, or ±0.015 Å for an H on C, N, O, F or another H. Only the atoms whose positions are listed move: the added and the reacting groups, some other groups whose bond to H the step stretches, shortens or turns, and some of the atoms that hold them. The others are held in place, and atoms that a translation of the slab relates share their constants.", "bands": "A band gathers nearby modes with one assignment, and gives their summed intensity and their mean wavenumber, weighted by the intensities of r²SCAN+rVV10's modes. Another method's modes, and those with every moving H replaced by D, are matched by overlap, and left out where that is poor. Modes under 300 cm⁻¹ aren't given, nor the slab's own, nor most that are dark because like groups move out of phase. A band's coupling is the kinetic energy that the held neighbours would have as free masses, as a share of its own. It's stated from 4%, where the band is less sure, and the band is left out from 8%, or from 30% for a ligand's own motion. Some that are given still lie among the slab's own phonons, and would mix with them.", "assignments": "Our code makes the assignments, by each bond's share of the potential energy and the bends' kinetic energies. Shares are rough for bends, and for bonds in a ring or a bridge, so a name with a share under half is unsure too. “On” lists a group's bonded neighbours, and a dash says nothing of a bond's order. Symmetric and antisymmetric compare a bridge's bonds to like atoms, and otherwise the like bonds of the atom that is named first. A skeletal bend changes the directions of the named atom's bonds to heavy atoms. Its share is scaled down above 1100 cm⁻¹, where such motion is mostly recoil. A group is called hydrogen-bonded if its H points towards a C, N, O or F within 2.2 Å, and weakly so within 2.6 Å. Those limits are 2.3 and 2.9 Å for a heavier chalcogen or halogen, and 1.8 and 2.05 Å for a hydride. A force constant is the Cartesian one between the bond's two atoms, along the bond, and not a valence one.", "intensities": "An intensity is the usual double-harmonic one, per mole of cells, for only the named directions of the field. The normal one is from the slope of the whole cell's dipole, so it includes the slab's screening, and is that for a field in the vacuum. That slope is found from the forces in fields of ±0.1 V/Å in PBEsol, and otherwise from the displacements. The in-plane one sums both directions, from PBEsol's Born charges by perturbation theory, with no dipole correction. These are rough on so few k-points, and what their sum misses zero by is taken off the slab's own heavy atoms. ", "anharmonicity": "“With anharmonicity” is an estimate for stretches of H, which takes each bond as a Morse oscillator whose exponent is from DFT's forces at ±0.06 Å, with one exponent for all of a carbon's H. It's rough for hydrogen-bonded groups."}, "known_errors": ["Against 27 measured bands of groups on oxides and nitrides, mostly as powders or films, r²SCAN+rVV10's wavenumbers (with anharmonicity for stretches of H, and otherwise harmonic) are a median 1.5% off, or 27 cm⁻¹, with 11 too high. 25 are within 6%, and the worst is 9% off. Of 24 differences of 20 cm⁻¹ or more between like bands, 19 have the right sign, and their median error is 60%. 2 more measured bands couldn't be matched with a calculated one. 1 hadn't finished, and couldn't turn the verdict. That missed our marks, which were a median of 2.5%, nine in ten within 6%, four signs in five, and differences to 50%.", "Intensities weren't checked on surfaces. In 21 measured bands of 8 small gases, r²SCAN+rVV10's are a median 18% off, and lie between 0.7 and 1.6 times the measured ones, which are themselves unsure by 10 to 20%.", "On 10 structures, letting one more shell of atoms move moved the bands above 1200 cm⁻¹ by a median of under 0.1% (at most 0.9%), and moved or split the lower ones by a median 0.7% (at most 7.4%). The former's intensities of over 10 km/mol changed by a median of under 1% (at most 87%).", "On 10 structures, a cutoff of 800 eV with finer grids (or on a metal a finer k-mesh and semicore shells) moved the bands above 1200 cm⁻¹ by a median 0.4% (at most 0.9%), and moved or split the lower ones by a median 0.2% (at most 2.1%). The former's intensities of over 10 km/mol changed by a median 3% (at most 25%).", "Wavenumbers are unscaled, and are for this one structure at rest, with its periodic images moving in phase. Overtones, Fermi resonances, line widths, temperature, other conformers and sites, and coupling to groups that are held are all left out."], "before_the_step": {"moving_atoms": "H₂O₂", "modes_given": "5 of 12", "bands": [{"assignment": "O–H stretch of OH on three La", "at": "O87 O91", "modes": 2, "harmonic_per_cm": {"r²SCAN+rVV10": 3807, "rev-vdW-DF2": 3685, "PBEsol": 3714}, "range_per_cm": [3793, 3816], "with_anharmonicity_per_cm": 3620, "harmonic_with_D_per_cm": 2772, "in_plane_intensity_km_per_mol": {"PBEsol": 0.8}, "bond_Å": {"r²SCAN+rVV10": 0.961, "rev-vdW-DF2": 0.972, "PBEsol": 0.971}, "force_constant_eV_per_Å2": 50.1}, {"assignment": "bend of OH on three La", "at": "O87 O91", "modes": 1, "harmonic_per_cm": {"r²SCAN+rVV10": 517, "rev-vdW-DF2": 509, "PBEsol": 512}, "normal_intensity_km_per_mol": {"r²SCAN+rVV10": 0.5, "rev-vdW-DF2": 0.5, "PBEsol": 0.5}}, {"assignment": "antisymmetric La–O stretch of OH on three La", "at": "O87 O91", "share_percent": 68, "mixed_with": "bend of OH on three La (18%)", "coupling_percent": 5, "modes": 1, "harmonic_per_cm": {"r²SCAN+rVV10": 395, "rev-vdW-DF2": 395, "PBEsol": 399}, "normal_intensity_km_per_mol": {"r²SCAN+rVV10": 1.2, "rev-vdW-DF2": 1.1, "PBEsol": 0.6}, "bond_Å": {"r²SCAN+rVV10": 2.488, "rev-vdW-DF2": 2.491, "PBEsol": 2.485}, "force_constant_eV_per_Å2": 2.6, "lower_modes": "Most of the intensity with this assignment is in modes under 300 cm⁻¹, which aren't given, if all three directions of the field are summed."}, {"assignment": "bend of OH on three La", "at": "O91", "modes": 1, "harmonic_per_cm": {"r²SCAN+rVV10": 373, "rev-vdW-DF2": 384, "PBEsol": 391}, "harmonic_with_D_per_cm": 274, "normal_intensity_km_per_mol": {"r²SCAN+rVV10": 0.0, "rev-vdW-DF2": 0.0, "PBEsol": 0.1}}], "strongest_left_out_for_their_coupling": ["bend of OH on three La", "symmetric La–O stretch of OH on three La"], "agreement": "rev-vdW-DF2's wavenumbers lie a mean 0.5% below r²SCAN+rVV10's, and it agrees on the order of 3 of 3 pairs of bands 20 to 200 cm⁻¹ apart. PBEsol's wavenumbers lie a mean 0.6% above r²SCAN+rVV10's, and it agrees on the order of 3 of 3 pairs of bands 20 to 200 cm⁻¹ apart.", "positions_Å": "O87 4.15 2.24 15.46; O91 1.84 3.54 16.15; H94 1.91 3.48 17.11; H108 4.01 2.23 16.41"}, "after_the_step": {"moving_atoms": "La₃SiC₃H₁₀O₂", "modes_given": "30 of 57", "bands": [{"assignment": "O–H stretch of weakly hydrogen-bonded OH on three La", "at": "O87", "modes": 1, "harmonic_per_cm": {"r²SCAN+rVV10": 3785, "rev-vdW-DF2": 3660, "PBEsol": 3655}, "with_anharmonicity_per_cm": 3597, "harmonic_with_D_per_cm": 2754, "bond_Å": {"r²SCAN+rVV10": 0.963, "rev-vdW-DF2": 0.973, "PBEsol": 0.974}, "force_constant_eV_per_Å2": 49.2, "hydrogen_bond": "2.47 Å from H to C"}, {"assignment": "antisymmetric C–H stretch of CH₃ on Si", "at": "C110 C114 C118", "modes": 6, "harmonic_per_cm": {"r²SCAN+rVV10": 3078, "rev-vdW-DF2": 2989, "PBEsol": 3018}, "range_per_cm": [3063, 3091], "by_field_per_cm": {"normal": 3086, "in_plane": 3074}, "with_anharmonicity_per_cm": 2950, "harmonic_with_D_per_cm": 2276, "normal_intensity_km_per_mol": {"r²SCAN+rVV10": 33, "rev-vdW-DF2": 32, "PBEsol": 20}, "in_plane_intensity_km_per_mol": {"PBEsol": 59}, "bond_Å": {"r²SCAN+rVV10": 1.096, "rev-vdW-DF2": 1.105, "PBEsol": 1.105}, "force_constant_eV_per_Å2": 29.7}, {"assignment": "symmetric C–H stretch of CH₃ on Si", "at": "C110 C114 C118", "modes": 3, "harmonic_per_cm": {"r²SCAN+rVV10": 2994, "rev-vdW-DF2": 2913, "PBEsol": 2929}, "range_per_cm": [2989, 3002], "with_anharmonicity_per_cm": 2865, "harmonic_with_D_per_cm": 2152, "normal_intensity_km_per_mol": {"r²SCAN+rVV10": 1.9, "rev-vdW-DF2": 2.5, "PBEsol": 2.1}, "in_plane_intensity_km_per_mol": {"PBEsol": 23}, "bond_Å": {"r²SCAN+rVV10": 1.096, "rev-vdW-DF2": 1.105, "PBEsol": 1.105}, "force_constant_eV_per_Å2": 29.6}, {"assignment": "antisymmetric deformation of CH₃ on Si", "at": "C110 C114 C118", "modes": 6, "harmonic_per_cm": {"r²SCAN+rVV10": 1443, "rev-vdW-DF2": 1404, "PBEsol": 1380}, "range_per_cm": [1430, 1456], "harmonic_with_D_per_cm": 1042, "normal_intensity_km_per_mol": {"r²SCAN+rVV10": 4.9, "rev-vdW-DF2": 4.3, "PBEsol": 5.6}, "in_plane_intensity_km_per_mol": {"PBEsol": 6.8}}, {"assignment": "umbrella of CH₃ on Si", "at": "C110 C114 C118", "modes": 3, "harmonic_per_cm": {"r²SCAN+rVV10": 1256, "rev-vdW-DF2": 1229, "PBEsol": 1203}, "range_per_cm": [1253, 1264], "by_field_per_cm": {"normal": 1263, "in_plane": 1254}, "harmonic_with_D_per_cm": 999, "normal_intensity_km_per_mol": {"r²SCAN+rVV10": 18, "rev-vdW-DF2": 16, "PBEsol": 21}, "in_plane_intensity_km_per_mol": {"PBEsol": 100}}, {"assignment": "Si–O stretch of O on three La and Si", "at": "O91", "share_percent": 75, "mixed_with": "symmetric La–O stretch of O on three La and Si (23%)", "modes": 1, "harmonic_per_cm": {"r²SCAN+rVV10": 952, "rev-vdW-DF2": 914, "PBEsol": 918}, "harmonic_with_D_per_cm": 933, "bond_Å": {"r²SCAN+rVV10": 1.623, "rev-vdW-DF2": 1.64, "PBEsol": 1.638}, "force_constant_eV_per_Å2": 27.1}, {"assignment": "rock of CH₃ on Si", "at": "C110 C114 C118", "share_percent": 69, "modes": 3, "harmonic_per_cm": {"r²SCAN+rVV10": 834, "rev-vdW-DF2": 818, "PBEsol": 807}, "range_per_cm": [820, 836], "harmonic_with_D_per_cm": 720, "normal_intensity_km_per_mol": {"r²SCAN+rVV10": 2.6, "rev-vdW-DF2": 2.6, "PBEsol": 2.7}, "in_plane_intensity_km_per_mol": {"PBEsol": 300}}, {"assignment": "rock of CH₃ on Si", "at": "C110 C114 C118", "share_percent": 67, "mixed_with": "antisymmetric Si–C stretch of CH₃ on Si (19%)", "modes": 2, "harmonic_per_cm": {"r²SCAN+rVV10": 744, "rev-vdW-DF2": 731, "PBEsol": 720}, "range_per_cm": [740, 750], "harmonic_with_D_per_cm": 606, "normal_intensity_km_per_mol": {"r²SCAN+rVV10": 0.9, "rev-vdW-DF2": 0.8, "PBEsol": 0.6}}, {"assignment": "antisymmetric Si–C stretch of CH₃ on Si", "at": "C110 C114 C118", "share_percent": 61, "mixed_with": "rock of CH₃ on Si (35%)", "modes": 2, "harmonic_per_cm": {"r²SCAN+rVV10": 670, "rev-vdW-DF2": 652, "PBEsol": 648}, "range_per_cm": [666, 672], "harmonic_with_D_per_cm": 550, "normal_intensity_km_per_mol": {"r²SCAN+rVV10": 0.1, "rev-vdW-DF2": 0.2, "PBEsol": 0.1}, "bond_Å": {"r²SCAN+rVV10": 1.878, "rev-vdW-DF2": 1.89, "PBEsol": 1.883}, "force_constant_eV_per_Å2": 14.0}, {"assignment": "symmetric Si–C stretch of CH₃ on Si", "at": "C110 C114 C118", "modes": 1, "harmonic_per_cm": {"r²SCAN+rVV10": 608, "rev-vdW-DF2": 590, "PBEsol": 597}, "harmonic_with_D_per_cm": 540, "normal_intensity_km_per_mol": {"r²SCAN+rVV10": 0.1, "rev-vdW-DF2": 0.5, "PBEsol": 0.4}, "bond_Å": {"r²SCAN+rVV10": 1.879, "rev-vdW-DF2": 1.89, "PBEsol": 1.884}, "force_constant_eV_per_Å2": 14.0}, {"assignment": "bend of OH on three La", "at": "O87", "share_percent": 79, "modes": 1, "harmonic_per_cm": {"r²SCAN+rVV10": 500, "rev-vdW-DF2": 512, "PBEsol": 521}}, {"assignment": "skeletal bend at Si, mixed with other motions", "coupling_percent": 8, "modes": 1, "harmonic_per_cm": {"r²SCAN+rVV10": 316, "rev-vdW-DF2": 307, "PBEsol": 303}, "harmonic_with_D_per_cm": 289, "normal_intensity_km_per_mol": {"r²SCAN+rVV10": 0.0, "rev-vdW-DF2": 0.0, "PBEsol": 0.0}}], "strongest_left_out_for_their_coupling": ["antisymmetric La–O stretch of OH on three La", "bend of OH on three La", "antisymmetric La–O stretch of O on three La and Si"], "agreement": "rev-vdW-DF2's wavenumbers lie a mean 2.3% below r²SCAN+rVV10's, and it agrees on the order of 11 of 11 pairs of bands 20 to 200 cm⁻¹ apart. PBEsol's wavenumbers lie a mean 2.6% below r²SCAN+rVV10's, and it agrees on the order of 11 of 11 pairs of bands 20 to 200 cm⁻¹ apart."}, "difference_spectrum": {"about": "r²SCAN+rVV10's harmonic spectrum of the moving groups alone, after the step less before, for a field along the normal, with Gaussian lines 20 cm⁻¹ wide at half height. These are its largest peaks above 1020 cm⁻¹ that come from the bands given, each as the km/mol of one line of the same height. A band that only shifts makes a loss beside a gain, though one of the two can be too low or too weak to be listed. Gases aren't included. Nor are any groups that were held, whose intensities can change by as much or more, as an adsorbate screens or turns them.", "peaks": [{"per_cm": 3816, "mostly": "O–H stretch of OH on three La"}, {"per_cm": 3784, "mostly": "O–H stretch of weakly hydrogen-bonded OH on three La"}, {"per_cm": 3087, "gain": 28, "mostly": "antisymmetric C–H stretch of CH₃ on Si"}, {"per_cm": 3001, "gain": 1.7, "mostly": "symmetric C–H stretch of CH₃ on Si"}, {"per_cm": 1453, "gain": 4.0, "mostly": "antisymmetric deformation of CH₃ on Si"}, {"per_cm": 1264, "gain": 18, "mostly": "umbrella of CH₃ on Si"}], "held_groups": "By PBEsol's forces in fields of ±0.1 V/Å, and with each bond as a local mode, the held bonds' stretches' summed normal intensity goes from 68 to 55 km/mol for 10 O–H."}, "run_times": ["r²SCAN+rVV10 relaxation in VASP, after a rough warm-up in PBEsol, 2 runs (108 to 120 atoms): 2,059 to 2,151 s each on 32 vCPUs (AMD EPYC, Intel Xeon).", "r²SCAN+rVV10 force constants and dipole derivatives by finite differences in VASP, after a rough warm-up in PBEsol, 8 runs (108 to 120 atoms): 4,013 to 16,400 s each on 32 vCPUs (AMD EPYC, Intel Xeon).", "rev-vdW-DF2 relaxation in VASP, after a rough warm-up in PBEsol, 2 runs (108 to 120 atoms): 2,716 to 2,878 s each on 16 vCPUs (AMD EPYC).", "rev-vdW-DF2 force constants and dipole derivatives by finite differences in VASP, after a rough warm-up in PBEsol, 6 runs (108 to 120 atoms): 4,137 to 12,031 s each on 16 vCPUs (AMD EPYC, Intel Xeon).", "PBEsol relaxation in VASP, after a rough warm-up in PBEsol, 2 runs (108 to 120 atoms): 4,125 to 4,411 s each on 16 vCPUs (AMD EPYC).", "PBEsol force constants and dipole derivatives by finite differences in VASP, after a rough warm-up in PBEsol, 6 runs (108 to 120 atoms): 2,564 to 9,257 s each on 16 vCPUs (AMD EPYC).", "PBEsol Born charges by perturbation theory in VASP, after a rough warm-up in PBEsol, 2 runs (108 to 120 atoms): 4,403 to 6,795 s each on 16 vCPUs (AMD EPYC, Intel Xeon).", "PBEsol forces in two fields along the normal in VASP, after a rough warm-up in PBEsol, 2 runs (108 to 120 atoms): 1,183 to 1,426 s each on 16 vCPUs (AMD EPYC, Intel Xeon)."]}